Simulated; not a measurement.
{"formula": "Ag2MgSnTe4", "space_group": "I-4", "property": "large polarons", "method": {"name": "r²SCAN+rVV10, by Fröhlich's model and Feynman's solution of it, from the band masses, the Born charges and the vibrations at Γ, with the response to a field in r²SCAN", "program": "dft", "known_error": "In our tests on six simple semiconductors and halides, the electrons' coupling lay within 20% of the value that follows from measurements in five (listed by Devreese, arXiv:cond-mat/0004497) and was half of it in CuCl (whose measured phonon we took from memory), and holes, edges of d or f bands and compounds of Pb, Bi or Po weren't tested."}, "notes": ["Spin–orbit coupling is left out. Where an edge is made of the levels of Sn or Te, other than s levels, it can change that carrier's mass severalfold, and the other values change with the mass.", "Masses are in electron masses, at the polar phonons' energy from each band edge, and α is the Fröhlich coupling. The model leaves out short-range forces, which can trap a carrier whatever its α.", "Here k is in the reciprocal vectors of the cell that is given.", "The remaining notes are on the crystal's structure and ground state.", "r²SCAN+rVV10 puts Cu's and Ag's filled d levels too high, so such a compound's gap is typically 0.6 to 1.1 eV too narrow, and can close.", "With spin–orbit coupling a gap in r²SCAN+rVV10 is usually too narrow, so it needn't be nearer the real one than the gap without."], "caution": "Some of these results are doubtful; see the notes after them.", "values": {"electron_frohlich_coupling": 0.149, "electron_polaron_binding_meV": 3.2, "electron_polaron_mass_m_e": 0.11, "hole_frohlich_coupling": 0.275, "hole_polaron_binding_meV": 6.0, "hole_polaron_mass_m_e": 0.39, "mean_longitudinal_polar_phonon_meV": 22}, "structure": {"cell": {"a": 6.453, "c": 12.691}, "sites": [["Ag", "2a", 0, 0, 0], ["Ag", "2c", 0, 0.5, 0.25], ["Mg", "2b", 0, 0, 0.5], ["Sn", "2d", 0, 0.5, 0.75], ["Te", "8g", 0.2481, 0.2499, 0.8759]], "relaxed_in": "r²SCAN+rVV10", "starting_structure": "a calculated one from the Alexandria database"}, "ground_state": {"method": "r²SCAN+rVV10", "program": "dft", "energy_above_hull_meV_per_atom": 35, "magnetic_order": "none"}, "notes_on_the_results": {"notes": ["ε∞ is 9.39 and ε₀ is 11.3, and 1/ε∞ − 1/ε₀, as a mean over directions, is 0.0181. The longitudinal polar modes that screen most lie between 14 and 32 meV.", "Electrons, at Γ: the conductivity mass is 0.11, and α uses ⟨√m⟩² = 0.10. Summed over the polar modes, α is 0.15, and with a mean phonon of 22 meV the length √(ħ/2mω) is 41.4 Å. The polaron is bound by 3.2 meV, and its mass is 0.11. Another valley at the zone-boundary point k = (0.5, 0.5, 0), 0.07 eV further from the gap, is left out.", "Holes, at Γ: the conductivity mass is 0.37, and α uses ⟨√m⟩² = 0.35. Summed over the polar modes, α is 0.28, and with a mean phonon of 22 meV the length √(ħ/2mω) is 22.2 Å. The polaron is bound by 6.0 meV, and its mass is 0.39. With the band's anisotropy, the coupling adds to the polaron's mass, to first order, as α = 0.35 would in a round band. By direction and band, the masses run from about 0.090 to 0.57 or more, so one mass stands for them only roughly.", "Each band within 0.12 eV of an edge is calculated out to 0.4 Å⁻¹ from it, and interpolated smoothly between the calculated directions. The conductivity mass is from the carriers' mean squared speed in those bands, by Boltzmann's weights. Their kT is set to two fifths of the phonons' energy, so that a parabolic band's current would be carried at that energy.", "For the coupling and the range of masses, a band is taken as a parabola in each direction, which understates α and the polaron's mass where it flattens further out. Where it doesn't reach the phonons' energy, the parabola is fitted where it comes nearest to that, and is rough. In the coupling, a split-off band counts by its Boltzmann factor at 300 K, or is left out if it's over 0.04 eV away and flat in some direction. A polaron's mass is the conductivity mass times the factor that Feynman's whole solution gives for the ellipsoid that best fits its band.", "With so narrow a calculated gap, ε∞ and a light band's mass can be far off, and the polarons' values with them."]}, "run_times": {"this_property": ["r²SCAN+rVV10 finite-difference Γ-point phonons with their ground state (8 atoms, 128 k-points): 1.9 min on 16 vCPUs (AMD EPYC).", "r²SCAN DFPT permittivity and Born charges with their ground state (8 atoms, 128 k-points, 128-point k-mesh for the density and further k-points of its own for the field's response): 57 s on 16 vCPUs (AMD EPYC).", "r²SCAN+rVV10 single point with band energies (8 atoms, 5×5×5 k-mesh, bands at 49 k-points): 10 s on 16 vCPUs (AMD EPYC).", "r²SCAN+rVV10 single point with band energies, 4 runs (8 atoms, 5×5×5 k-mesh): from 13 s (bands at 5 k-points) to 58 s (bands at 169 k-points) on 4 vCPUs, summing to 1.7 min.", "Together these used 55 vCPU-minutes."]}}